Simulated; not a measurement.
{"formula": "Ba2CaO3", "space_group": "P-3m1", "property": "effective masses", "method": {"name": "r²SCAN without spin–orbit coupling or phonons, as the bare bands' conductivity masses, averaged over each edge's carriers at 300 K", "program": "The DFT code and BoltzTraP2 26.3.1", "known_error": "In our tests against HSE06 with spin–orbit coupling, r²SCAN's mean masses were 8% off for the electrons of 12 semiconductors and 13% off for the holes of nine, which were mostly too light."}, "notes": ["A carrier's mass is the harmonic mean over directions.", "The distance to the next band is the least at one k-point, among the states within 0.1 eV of the edge.", "The remaining notes are on the crystal's structure and ground state.", "The gap in r²SCAN is typically 20 to 30% too narrow, by our tests."], "values": {"electron_mass_mₑ": 0.54, "electron_masses_by_direction_mₑ": {"in the ab plane": 0.5, "along c": 0.64}, "electron_density_of_states_mass_mₑ": 1.3, "effective_density_of_conduction_states_at_300_K_per_cm3": 3.6e+19, "conduction_bottom_at": "M", "distance_to_the_next_conduction_band_eV": 1.62, "hole_mass_mₑ": 2.5, "hole_masses_by_direction_mₑ": {"in the ab plane": 3.4, "along c": 1.7}, "hole_density_of_states_mass_mₑ": 6.6, "effective_density_of_valence_states_at_300_K_per_cm3": 4.2e+20, "valence_top_at": "L", "distance_to_the_next_valence_band_eV": 0.06}, "structure": {"cell": {"a": 3.728, "c": 9.281}, "sites": [["Ba", "2d", "1/3", "2/3", 0.3205], ["Ca", "1a", 0, 0, 0], ["O", "1b", 0, 0, 0.5], ["O", "2d", "1/3", "2/3", 0.8585]], "relaxed_in": "r²SCAN", "starting_structure": "a calculated one from the Open Quantum Materials Database"}, "ground_state": {"method": "r²SCAN", "program": "dft", "energy_above_hull_meV_per_atom": 89, "magnetic_order": "none"}, "run_times": {"this_property": ["r²SCAN single point with band energies, 5 runs (6 atoms, 72 k-points): from 8 s (bands at 68 k-points) to 12 s (bands at 320 k-points) on 4 vCPUs (AMD EPYC), summing to 47 s.", "BoltzTraP2, band interpolation and Boltzmann transport (6 atoms, 4 bands, 475 irreducible k-points): 16 s on 4 vCPUs (Intel Xeon).", "Together these used 4.2 vCPU-minutes."]}}